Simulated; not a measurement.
{"material": "amorphous In₄₁Zn₃₁Ga₂₈ oxide", "family": "amorphous oxide semiconductors", "design": {"base": "In", "second": "Ga", "second_percent": 28, "third": "Zn", "third_percent": 31, "fourth": null, "fourth_percent": 0}, "nominal_atomic_percent": {"Ga": 11.94, "In": 17.48, "O": 57.36, "Zn": 13.22}, "method": "One cell of this glass, which learned potentials quenched from the melt and DFT then relaxed. One cell's values scatter about the glass's. Springs kept the hot anions from pairing. So fast a quench leaves more disorder than a real glass has, and the composition may really crystallise or unmix. VASP then calculated the cells in r²SCAN+rVV10 at one k-point, without spin. A cell counts as relaxed if no force is over 0.15 eV/Å. A learned potential proposes how the ions follow a strain or a field, and directions in which it slides are pinned. That can leave one cell's modulus a fifth too high. The moduli are Voigt's averages, an upper bound. Neighbours are counted within 1.32 times the cation's usual distance to its three nearest anions, and their means are over the cations. The mean bond length averages each kind of bond's median. The formation energy is from the elements' crystals and molecules, whose runs had their own cutoff and k-meshes, with no correction. The electrons' responses are plain r²SCAN's. ε∞ is from our DFT code, by perturbation theory on a 3×3×3 mesh, with the cells as VASP had relaxed them. The ions' part of κ is VASP's, with Born charges from a finite field at one k-point. The spectrum is VASP's, of independent electrons on a 3×3×3 mesh, with the empty bands raised by HSE06's shift. Tauc's line is fitted where α is 30,000 to 200,000 per cm, and no gap is given where it ends well below the cells' lowest transitions. The index is at 633 nm, from our DFT code's ε∞, with that spectrum's dispersion.", "check_against_measurements": {"summary": "Against measurements on dense films and bulk glasses of oxides and oxynitrides, this method's mean error, and its root-mean-square error in a change, were: density 1% low and 5% (45 cases); Young's modulus 18% low and 21% (29 cases); index 1% high and 3% (34 cases); dielectric constant κ 3% low and 37% (76 cases); Tauc gap 13% low and 23% (31 cases, and 1 with no value). Over amorphous materials of all sorts, they were 1% high and 2% for 50 bond lengths, and 1% high and 13% for 53 coordination numbers. No formation energy or thermal conductivity was compared. Those cases had ε∞ from VASP's finite field at one k-point, so the index and κ with our DFT code's ε∞ haven't been compared with measurements.", "properties": {"density": {"bar": "met", "least_change_taken_as_resolved": "12%"}, "Young's modulus": {"bar": "missed, with an error in a change of 21% (23% among films), against a bar of 11% and 64% for predicting no change", "least_change_taken_as_resolved": "26%"}, "refractive index": {"bar": "missed, with an error in a change of 4.1% among films, against a bar of 3.5% and 19% for predicting no change", "least_change_taken_as_resolved": "7%"}, "dielectric constant κ": {"bar": "missed, with an error in a change of 37% (45% among films), against a bar of 15% and 90% for predicting no change", "least_change_taken_as_resolved": "57%"}, "mean bond length": {"bar": "missed, with an error in a change of 2.7% among films, against a bar of 2% and 22% for predicting no change", "least_change_taken_as_resolved": "4%"}, "mean coordination number": {"bar": "missed, with an error in a change of 13% (15% among films), against a bar of 10% and 69% for predicting no change", "least_change_taken_as_resolved": "17%"}}}, "atoms_in_the_cell": {"Ga": 12, "In": 18, "O": 59, "Zn": 14}, "density_g_per_cm3": 6.157, "youngs_modulus_gpa": 114.348, "mean_coordination": 4.864, "mean_bond_length_angstrom": 2.048, "formation_energy_ev_per_atom": -1.787, "static_dielectric_constant": 13.874, "refractive_index": 2.109, "bulk_modulus_gpa": 109.617, "shear_modulus_gpa": 43.113, "electronic_dielectric_constant": 4.217, "hse06_gap_between_levels_at_gamma_ev": 2.512, "failures": [], "structure_from_the_learned_potential": {"cubic_cell_side_angstrom": 10.904, "positions_angstrom": {"Ga": [[0.586, 4.2, 5.8], [6.301, 8.909, 4.312], [2.788, 4.724, 3.327], [0.615, 7.649, 5.936], [3.709, 7.629, 2.387], [7.847, 10.51, 9.654], [0.975, 3.954, 0.026], [1.926, 1.211, 10.153], [7.806, 3.516, 10.853], [8.206, 2.867, 5.304], [4.866, 10.734, 9.786], [5.482, 5.024, 0.306]], "In": [[0.61, 6.723, 2.589], [9.41, 5.327, 7.782], [1.717, 1.63, 3.501], [10.171, 1.228, 0.755], [5.991, 8.715, 7.6], [7.587, 0.965, 2.452], [5.356, 3.438, 3.476], [9.637, 2.185, 8.434], [8.906, 7.011, 4.837], [4.495, 0.653, 6.677], [2.576, 9.483, 4.343], [6.193, 2.767, 8.326], [8.152, 7.199, 10.37], [1.007, 0.609, 6.504], [2.946, 4.219, 8.766], [10.038, 3.964, 2.844], [6.204, 5.651, 5.597], [8.073, 0.014, 6.196]], "O": [[1.795, 0.494, 8.483], [4.14, 4.845, 4.7], [8.58, 1.228, 10.056], [2.863, 10.387, 6.288], [10.692, 8.019, 4.221], [7.902, 9.688, 7.942], [5.793, 0.658, 8.376], [2.054, 8.541, 2.463], [9.113, 9.268, 10.189], [8.338, 9.238, 4.858], [4.484, 8.44, 3.855], [5.558, 5.101, 2.119], [9.771, 6.885, 9.104], [3.657, 0.648, 10.806], [3.089, 0.182, 3.112], [0.482, 8.877, 7.298], [2.734, 6.08, 2.147], [2.633, 3.015, 10.611], [5.02, 7.027, 6.771], [0.154, 2.448, 10.134], [6.388, 10.344, 10.758], [10.873, 7.81, 0.906], [7.756, 2.121, 6.961], [4.327, 5.623, 9.869], [0.684, 10.791, 4.503], [4.712, 7.9, 0.893], [10.651, 3.701, 7.441], [8.075, 1.24, 4.436], [7.399, 5.362, 0.277], [6.463, 7.479, 9.238], [5.946, 9.997, 5.898], [7.05, 4.057, 4.504], [1.088, 4.893, 4.017], [0.28, 2.309, 2.251], [2.033, 8.281, 9.931], [0.948, 0.087, 0.364], [9.191, 5.891, 3.057], [8.32, 3.806, 9.091], [3.283, 3.073, 2.663], [9.955, 0.539, 7.169], [3.979, 2.579, 7.783], [0.15, 4.95, 1.276], [10.657, 6.053, 6.156], [5.898, 3.242, 10.505], [7.978, 6.308, 6.6], [1.325, 5.215, 9.635], [4.28, 9.262, 8.788], [8.553, 2.748, 1.471], [5.713, 1.862, 2.139], [2.371, 4.809, 6.806], [1.653, 2.469, 5.49], [6.833, 7.096, 4.135], [7.755, 7.908, 1.402], [4.777, 1.886, 5.003], [9.856, 3.516, 4.884], [6.313, 10.187, 2.916], [5.798, 4.491, 7.321], [9.304, 10.68, 2.114], [2.291, 7.634, 5.32]], "Zn": [[3.358, 6.308, 6.076], [9.967, 9.936, 3.942], [5.708, 5.967, 8.427], [9.409, 8.98, 1.24], [7.337, 6.148, 2.346], [0.611, 6.914, 10.129], [4.2, 2.267, 0.861], [9.835, 8.896, 8.385], [1.494, 9.229, 0.739], [6.179, 9.053, 1.288], [3.494, 3.282, 5.966], [2.207, 9.471, 8.32], [4.863, 0.558, 3.421], [3.868, 7.654, 10.094]]}}, "structure_relaxed_by_dft": {"cubic_cell_side_angstrom": 10.87, "positions_angstrom": {"Ga": [[0.593, 4.189, 5.785], [6.288, 8.878, 4.304], [2.782, 4.708, 3.312], [0.612, 7.632, 5.913], [3.704, 7.566, 2.362], [7.801, 10.502, 9.626], [0.962, 3.951, 0.034], [1.912, 1.218, 10.118], [7.762, 3.49, 10.829], [8.188, 2.857, 5.288], [4.85, 10.703, 9.779], [5.451, 5.05, 0.315]], "In": [[0.588, 6.7, 2.577], [9.376, 5.319, 7.772], [1.716, 1.622, 3.471], [10.134, 1.227, 0.749], [5.989, 8.676, 7.579], [7.563, 0.953, 2.437], [5.343, 3.417, 3.47], [9.599, 2.182, 8.405], [8.877, 6.99, 4.835], [4.477, 0.638, 6.677], [2.569, 9.443, 4.313], [6.165, 2.765, 8.314], [8.153, 7.181, 10.361], [1.002, 0.61, 6.48], [2.938, 4.204, 8.738], [9.994, 3.947, 2.83], [6.168, 5.631, 5.574], [8.036, 0.016, 6.185]], "O": [[1.81, 0.506, 8.439], [4.133, 4.832, 4.69], [8.518, 1.269, 10.042], [2.856, 10.327, 6.266], [10.657, 8.005, 4.192], [7.88, 9.657, 7.923], [5.804, 0.657, 8.378], [2.053, 8.499, 2.439], [9.093, 9.281, 10.171], [8.313, 9.197, 4.868], [4.473, 8.406, 3.826], [5.512, 5.095, 2.135], [9.741, 6.896, 9.062], [3.629, 0.637, 10.797], [3.085, 0.172, 3.087], [0.488, 8.874, 7.264], [2.701, 6.033, 2.094], [2.628, 3.019, 10.586], [5.002, 7.011, 6.759], [0.152, 2.435, 10.089], [6.367, 10.328, 10.77], [10.834, 7.78, 0.889], [7.725, 2.118, 6.947], [4.304, 5.608, 9.814], [0.69, 10.768, 4.484], [4.734, 7.796, 0.871], [10.617, 3.689, 7.424], [8.063, 1.224, 4.42], [7.376, 5.351, 0.297], [6.466, 7.452, 9.223], [5.926, 9.972, 5.885], [7.04, 4.053, 4.477], [1.077, 4.881, 3.997], [0.313, 2.332, 2.201], [2.033, 8.263, 9.877], [0.934, 0.083, 0.362], [9.167, 5.873, 3.068], [8.276, 3.813, 9.06], [3.281, 3.051, 2.653], [9.92, 0.52, 7.162], [3.956, 2.546, 7.768], [0.09, 4.958, 1.246], [10.605, 6.039, 6.135], [5.852, 3.241, 10.486], [7.93, 6.289, 6.597], [1.308, 5.195, 9.58], [4.283, 9.24, 8.753], [8.53, 2.74, 1.49], [5.709, 1.856, 2.131], [2.351, 4.786, 6.783], [1.662, 2.459, 5.464], [6.809, 7.065, 4.13], [7.748, 7.886, 1.419], [4.781, 1.871, 4.999], [9.846, 3.481, 4.864], [6.31, 10.149, 2.907], [5.746, 4.463, 7.283], [9.291, 10.662, 2.126], [2.28, 7.584, 5.267]], "Zn": [[3.343, 6.29, 6.074], [9.933, 9.915, 3.936], [5.728, 5.937, 8.402], [9.394, 8.967, 1.251], [7.313, 6.118, 2.348], [0.615, 6.899, 10.076], [4.191, 2.267, 0.859], [9.815, 8.91, 8.366], [1.489, 9.197, 0.724], [6.152, 9.001, 1.296], [3.491, 3.268, 5.951], [2.224, 9.439, 8.261], [4.858, 0.539, 3.418], [3.864, 7.625, 10.035]]}}, "run_times": ["r²SCAN response to a field in our DFT code, 4 runs (96 to 103 atoms): 29 to 33 s each on one H100."]}